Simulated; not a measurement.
{"formula": "Sn3SbAs2", "space_group": "Fmm2", "property": "orbital make-up of the electronic states", "method": {"name": "r²SCAN+rVV10, with Löwdin's projections of the states", "program": "our DFT code", "known_error": "In our tests on 61 crystals, our DFT code and VASP agreed within 0.05 eV on a centre and 1 point on a share nine times in ten, but another choice of orbitals often changes a share by 10 to 60% of itself, and typically moves a centre by 0.1 eV, or by 0.3 for an early metal's d and 0.7 for a metal's p."}, "notes": ["Our DFT code projects the states on free atoms' orbitals, made orthogonal by Löwdin's method, and our own script averages over energy, so counts and shares are approximate.", "A shell's centre is the mean energy of the middle 80% of its filled states, over all its element's atoms, and its marks are the means around their 10% and 90% points. Its count includes its share of the bonds, so a formally empty shell has one too.", "Energies are from the Fermi level, and states are counted down to −17 eV. A shell may have gaps between its marks, so its centre is a mean and needn't be a level. Weight in a distant band can pull a mark far out, and the centre too.", "Densities of states are of both spins, and are converged to about 5%, except beside narrow peaks and in dips. Those at the Fermi level are averaged over about 0.1 eV, so beside a steep edge they take in its tail.", "The rest of the states lies in shells that aren't named, such as most elements' outer s, or in no orbital, as between the atoms.", "These states are calculated without spin–orbit coupling, which would split Sb 5p and Sn 5p."], "values": {"filled_shells": {"Sn 5s": {"electrons_per_atom": 1.6, "centre_eV": -6.95, "lower_mark_eV": -11.3, "upper_mark_eV": -1.9}, "Sn 5p": {"electrons_per_atom": 2.2, "centre_eV": null, "lower_mark_eV": null, "upper_mark_eV": -0.9}, "Sb 5s": {"electrons_per_atom": 1.6, "centre_eV": -9.43, "lower_mark_eV": -11.3, "upper_mark_eV": -4.3}, "Sb 5p": {"electrons_per_atom": 3.3, "centre_eV": -3.26, "lower_mark_eV": -7.5, "upper_mark_eV": -0.9}, "As 4s": {"electrons_per_atom": 1.7, "centre_eV": -10.8, "lower_mark_eV": -12.4, "upper_mark_eV": -5.2}, "As 4p": {"electrons_per_atom": 3.6, "centre_eV": -3.12, "lower_mark_eV": -7.2, "upper_mark_eV": -0.9}}, "states_at_the_fermi_level_per_eV_per_atom": 0.29, "mean_states_per_eV_per_atom_in_ranges_from_the_fermi_level": {"−1.5 to 0 eV": 0.44, "−0.3 to 0 eV": 0.28, "0 to 0.3 eV": 0.29, "0 to 1.5 eV": 0.33}, "shares_at_the_fermi_level_percent": {"Sn 5p": 35, "As 4p": 25, "Sn 5s": 19, "Sb 5p": 13, "As 4s": 3, "Sb 5s": 2, "the rest": 3}, "states_at_the_fermi_level_per_eV_per_atom_of_its_element": {"Sn 5s": 0.11, "Sn 5p": 0.2, "Sb 5s": 0.034, "Sb 5p": 0.23, "As 4s": 0.025, "As 4p": 0.22}}, "structure": {"cell": {"a": 5.759, "b": 17.122, "c": 6.389}, "sites": [["Sn", "4a", 0, 0, 0], ["Sn", "8c", 0, 0.1726, 0.4673], ["Sb", "4a", 0, 0, 0.5514], ["As", "8c", 0, 0.1675, 0.0449]], "relaxed_in": "r²SCAN+rVV10", "starting_structure": "a calculated one from the Alexandria database"}, "ground_state": {"method": "r²SCAN+rVV10", "program": "our DFT code", "energy_above_hull_meV_per_atom": 22, "magnetic_order": "none"}, "notes_on_the_results": {"notes": ["Part of Sn 5p lies far down, among the s bands, which pull its lower mark down to −11.0 eV, and can pull its centre too, which comes out at −3.89 eV, so neither is given as a value.", "Within 1.5 eV of the Fermi level the density of states, per eV and atom and averaged over about 0.1 eV, is highest (0.60) at −1.40 eV. Within 1.5 eV of the Fermi level it is lowest (0.18) at +1.45 eV."]}, "run_times": {"this_property": ["Our DFT code, r²SCAN+rVV10 single point with density of states (6 atoms, 9×9×9 k-mesh, 16×16×16 k-mesh for the density of states): 44 s on 16 vCPUs (AMD EPYC)."]}}